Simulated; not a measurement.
{"formula": "BaRh2Zn2", "space_group": "Fddd", "property": "relaxed structure and formation energy", "method": {"name": "r²SCAN", "program": "dft", "known_error": "On alloys and other crystals with few anions or none in our tests, it missed measured formation enthalpies by 0.05 eV per atom and volumes by 1.5% on average. Its competing phases and elements may have used any of our builds. Put on one zero, their energies agreed within 0.13 meV per atom in nine of ten, but about one magnetic run in fifty ended in another state."}, "notes": ["A learned potential took the relaxation's first steps, and DFT finished it. No distortion of lower symmetry was looked for, except any that an order of spins or orbitals brings, so the crystal may be unstable against one.", "The hull is built from a list of measured and predicted phases of these elements, in the same method. Most of those were relaxed by a learned potential and then loosely by DFT, which in a few left the potential's cell as it was.", "In our tests the cohesive energies of 22 transition metals missed by 0.4 eV per atom on average, and a compound carries its elements' errors in proportion.", "The states at the Fermi level are averaged over about 0.1 eV.", "The formation energy is relative to bcc Ba, fcc Rh and hcp Zn.", "Our list of phases has no other structure of this formula, so none was compared."], "values": {"formation_energy_eV_per_atom": -0.35, "energy_above_hull_meV_per_atom": 72, "cohesive_energy_eV_per_atom": 3.52, "band_gap_eV": 0.0, "states_at_fermi_level_per_eV_per_atom": 0.36, "unenhanced_sommerfeld_coefficient_mJ_per_K2_per_mol_of_atoms": 0.84, "density_g_per_cm3": 7.58, "volume_Å3_per_atom": 20.77, "magnetic_order": "none", "dimensions_of_bonding": 3, "is_polar": false, "nearest_neighbours_Å": {"Rh–Zn": 2.45, "Ba–Rh": 3.23}, "neighbours": {"Ba": "8 Rh (4 at 3.23 and 4 at 3.59 Å) and 10 Zn (2 at 3.35, 4 at 3.55 and 4 at 3.68 Å)", "Rh": "4 Zn (2 at 2.45 and 2 at 2.52 Å), 3 Rh (1 at 2.91 and 2 at 3.10 Å) and 4 Ba (2 at 3.23 and 2 at 3.59 Å)", "Zn": "4 Rh (2 at 2.45 and 2 at 2.52 Å), 2 Zn at 3.17 Å and 5 Ba (1 at 3.35, 2 at 3.55 and 2 at 3.68 Å)"}, "lowest_mixture_of_other_formulas": [{"formula": "Ba3Rh4Zn4", "space_group": "I-43m", "share_of_atoms": 0.733, "formation_energy_eV_per_atom": -0.416, "structure_is_from": "OQMD"}, {"formula": "RhZn", "space_group": "Pm-3m", "share_of_atoms": 0.267, "formation_energy_eV_per_atom": -0.436, "structure_is_from": "the Materials Project"}], "energy_above_that_mixture_meV_per_atom": 72}, "structure": {"origin_choice": 2, "cell": {"a": 5.779, "b": 10.823, "c": 13.286}, "sites": [["Ba", "8a", 0.125, 0.125, 0.125], ["Rh", "16g", 0.125, 0.125, 0.5155], ["Zn", "16f", 0.125, 0.4349, 0.125]], "relaxed_in": "r²SCAN", "before_relaxation": {"source": "a calculated one from the Alexandria database", "space_group": "Fddd", "origin_choice": 2, "cell": {"a": 5.848, "b": 10.916, "c": 13.466}, "sites": [["Ba", "8a", 0.125, 0.125, 0.125], ["Rh", "16g", 0.125, 0.125, 0.5166], ["Zn", "16f", 0.125, 0.433, 0.125]]}}, "notes_on_the_results": {"notes": ["No lower state came from starting with parallel spins."]}, "run_times": {"relaxation_and_ground_state": ["The learned potential PET-MAD, first guess at the structure, which DFT may not use (10 atoms): 15 s on 4 vCPUs (AMD EPYC).", "r²SCAN single point, 5 runs (10 atoms): from 13 s (160 k-points, light settings) to 27 s (480 k-points) on 4 vCPUs (Intel Xeon), summing to 1.7 min.", "r²SCAN relaxation (10 atoms, 240 k-points, 4 steps): 18 s on 16 vCPUs (Intel Xeon).", "r²SCAN single point with band energies (10 atoms, 240 k-points, bands at 223 k-points): 25 s on 16 vCPUs (Intel Xeon).", "Together these used 19 vCPU-minutes."]}}